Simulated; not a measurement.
{"property": "segregation of a dopant, solute or vacancy to a planar fault", "host": "Ag", "host_structure": "fcc", "fault": "intrinsic stacking fault on (1 1 1)", "guest": "V on a site of Ag", "series": ["Guests on sites of Ag at the intrinsic stacking fault on (1 1 1) in fcc Ag"], "definition": "A segregation energy is that of the cell with the guest at a site, less that with it at the reference, 13.0 Å from the fault's middle. A negative one means that the fault binds the guest.", "method": "r²SCAN, with plane waves and PAW, in a fixed periodic cell of 132 sites, in which the faults lie 26 Å apart and the guest 10.1 Å from its images. The learned potential PET-MAD, which knows no charge, relaxed 15 starts, with the guest or its neighbours pushed off each site. r²SCAN relaxed every atom, from each ideal site, keeping each start's symmetry. The plane waves faded out smoothly about a cutoff of 420 eV, with Gaussian smearing of 0.2 eV, and energies are taken to zero width. It was relaxed on 4×4×1 k-points, and its energy is on 6×6×2. The DFT code's search for lower electronic states ran on each final structure, on the coarser mesh, and included magnetic ones. PBEsol and RPBE repeated the main sites as single points on r²SCAN's structures, at 360 and 360 eV. The structures were scaled by 0.988 for PBEsol and 1.026 for RPBE, which brings the pure host to that functional's own volume. There is no spin–orbit coupling, and no vibration or temperature. Neighbours are listed out to 3.54 Å, or to 1.22 times the nearest one's distance if that is more.", "known_errors": "No segregation energy has been checked directly. The changes that they imply in an intrinsic fault's energy missed their check against four measured alloys of Cu and Ag, with 5 to 10% of solute: all fell, as measured, but the median error was 75% (8 mJ/m²), and the three of Cu fell too far. Wider or longer cells, or denser k-meshes, moved the energies of ten substitutional solutes in nonmagnetic elemental metals by 0.005 eV (5%) on average, and at most by 0.02. Larger cells weren't tried in compounds. A search with three times the starts and no symmetry changed one of 13 cases drawn at random, none of them an interstitial, by over 0.01 eV. That was Ni in TiN, by 0.06, which can leave its site in several directions. A metal's expansion is an estimate, corrected by the finer mesh's stress and a guessed stiffness, and can differ by 0.05 Å from its relaxed structure's.", "segregation_energy_on_the_site_nearest_the_fault's_middle_eV": {"r2SCAN": 0.022, "PBEsol": 0.032, "RPBE": 0.017}, "agreement": "The methods agree on the sign. They span 0.015, or 63% of their mean size.", "lowest_site_near_the_fault": {"height_ang": -5.93, "segregation_energy_eV": {"r2SCAN": 0.002, "PBEsol": 0.002, "RPBE": 0.001}}, "sites": [{"height_ang": -1.19, "segregation_energy_eV": {"r2SCAN": 0.022, "PBEsol": 0.032, "RPBE": 0.017}, "r2SCAN": {"without_the_guest": {"stacking": "hexagonal", "neighbours_ang": "9 Ag at 2.904, 3 Ag at 2.910", "bader_charge_e": 0.0}, "neighbours_ang": "9 Ag at 2.894, 3 Ag at 2.899", "move_off_the_site_ang": 0.0, "bader_charge_e": 0.94, "moment_muB": 2.91, "segregation_on_the_coarser_mesh_eV": 0.025}}, {"height_ang": -3.56, "segregation_energy_eV": {"r2SCAN": 0.009, "PBEsol": 0.01, "RPBE": 0.007}, "r2SCAN": {"without_the_guest": {"stacking": "cubic", "neighbours_ang": "12 Ag at 2.904", "bader_charge_e": 0.0}, "neighbours_ang": "12 Ag at 2.893", "move_off_the_site_ang": 0.0, "bader_charge_e": 0.94, "moment_muB": 2.9, "segregation_on_the_coarser_mesh_eV": 0.01}}, {"height_ang": -5.93, "segregation_energy_eV": {"r2SCAN": 0.002, "PBEsol": 0.002, "RPBE": 0.001}, "r2SCAN": {"without_the_guest": {"stacking": "cubic", "neighbours_ang": "12 Ag at 2.903", "bader_charge_e": 0.0}, "neighbours_ang": "12 Ag at 2.892", "move_off_the_site_ang": 0.0, "bader_charge_e": 0.94, "moment_muB": 2.9, "segregation_on_the_coarser_mesh_eV": 0.003}}, {"height_ang": -10.67, "segregation_energy_eV": {"r2SCAN": 0.001}, "r2SCAN": {"without_the_guest": {"stacking": "cubic", "neighbours_ang": "12 Ag at 2.903", "bader_charge_e": 0.0}, "neighbours_ang": "12 Ag at 2.892", "move_off_the_site_ang": 0.0, "bader_charge_e": 0.94, "moment_muB": 2.9, "segregation_on_the_coarser_mesh_eV": 0.0}}, {"height_ang": 13.04, "role": "the reference", "stands_at_eV": 0.0, "r2SCAN": {"without_the_guest": {"stacking": "cubic", "neighbours_ang": "12 Ag at 2.903", "bader_charge_e": 0.0}, "neighbours_ang": "12 Ag at 2.892", "move_off_the_site_ang": 0.0, "bader_charge_e": 0.94, "moment_muB": 2.89}}], "change_in_the_fault's_energy_for_each_percent_of_those_sites_mJ_per_m2": {"about": "It's an estimate for dilute guests spread at random, with no segregation. One part sums the energies on the 6 atomic planes of Ag nearest the fault, and is uncertain by about 0.7, from the reference alone. The other is from the fault's own stress, as each per cent changes the lattice by −0.016%, taken as alike along all axes.", "r2SCAN": 1.4, "its_parts": {"from_the_sites": 1.4, "from_the_lattice": 0.0}}, "relaxation_volume_at_the_reference_from_the_cell's_pressure_r2SCAN_ang3": -0.8, "clean_fault_r2SCAN": {"energy_mJ_per_m2": 18.7, "expansion_along_the_normal_ang": 0.02, "volume_for_each_site_ang3": 17.3}, "perfect_crystal_r2SCAN": {"space_group": "Fm-3m (225)", "unstrained_cell_to_which_the_indices_refer": {"a_ang": 4.105, "b_ang": 4.105, "c_ang": 4.105, "alpha": 90.0, "beta": 90.0, "gamma": 90.0}, "bulk_modulus_at_fixed_shape_and_sites_GPa": 103}, "structures_r2SCAN": {"about": "The atoms are those nearest the guest, in Å from it, with z along the fault's normal.", "cell_ang": [[8.708, -5.028, 0.0], [0.0, 10.055, 0.0], [0.0, 0.0, 26.087]], "at_a_height_of_-1.19_ang": ["V 0.000 0.000 0.000", "Ag 1.451 2.503 0.000", "Ag 2.893 0.005 0.000", "Ag -1.442 -2.508 0.000", "Ag 1.442 -2.508 0.000", "Ag -2.893 0.005 0.000", "Ag -1.451 2.503 0.000", "Ag 1.446 0.835 -2.365", "Ag 0.000 -1.670 -2.365", "Ag -1.446 0.835 -2.365", "Ag 1.446 0.835 2.370", "Ag 0.000 -1.670 2.370", "Ag -1.446 0.835 2.370", "Ag -2.898 -1.673 -2.368", "Ag 2.898 -1.673 -2.368", "Ag 0.000 3.346 -2.368", "Ag -2.898 -1.673 2.375", "Ag 2.898 -1.673 2.375", "Ag 0.000 3.346 2.375", "Ag 0.000 0.000 4.749", "Ag -4.349 -2.511 0.001", "Ag 0.000 5.021 0.001", "Ag 4.349 -2.511 0.001", "Ag -1.451 -0.838 -4.742", "Ag 0.000 1.676 -4.742", "Ag 1.451 -0.838 -4.742", "Ag 1.450 -4.193 -2.373", "Ag -2.906 3.352 -2.373", "Ag 1.450 -4.192 2.378", "Ag -2.906 3.352 2.378"], "at_the_reference": ["V 0.000 0.000 0.000", "Ag 1.447 0.835 -2.361", "Ag 1.446 2.505 0.000", "Ag 2.892 0.000 0.000", "Ag -1.447 -0.835 2.361", "Ag -1.446 -2.505 0.000", "Ag 1.447 -0.835 2.361", "Ag 0.000 -1.670 -2.361", "Ag 1.446 -2.505 0.000", "Ag -2.892 0.000 0.000", "Ag 0.000 1.670 2.361", "Ag -1.447 0.835 -2.361", "Ag -1.446 2.505 0.000", "Ag 2.900 1.674 2.367", "Ag -2.900 -1.674 -2.367", "Ag 0.000 -3.349 2.367", "Ag 2.900 -1.674 -2.367", "Ag -2.900 1.674 2.367", "Ag 0.000 3.349 -2.367", "Ag 1.451 0.838 4.738", "Ag -1.451 -0.838 -4.738", "Ag 0.000 -1.676 4.738", "Ag 1.451 -0.838 -4.738", "Ag -1.451 0.838 4.738", "Ag 0.000 1.676 -4.738", "Ag 0.000 -5.028 0.000", "Ag 2.905 -3.352 2.368", "Ag 1.451 -4.191 -2.368", "Ag 4.354 -2.514 0.000", "Ag -1.451 4.191 2.368"]}, "run_times": ["r²SCAN relaxation of the perfect crystal, in the DFT code (1 atoms): 11 s on 8 vCPUs (AMD EPYC).", "r²SCAN relaxation of a fault, with single points of it and of the perfect crystal, in the DFT code (11 atoms): 228 s on 16 vCPUs (AMD EPYC).", "a search of a guest's sites and forms on the learned potential PET-MAD (132 atoms): 61 s on 16 vCPUs (AMD EPYC).", "r²SCAN runs of the wide cell without a guest, in the DFT code, 2 runs (132 atoms): 62 to 190 s each on 16 vCPUs (AMD EPYC).", "r²SCAN relaxation and single point of a guest at one site, in the DFT code, 5 runs (132 atoms): 686 to 1,651 s each on 16 vCPUs (AMD EPYC, Intel Xeon).", "PBEsol search for the perfect crystal's volume, in the DFT code (1 atoms): 5 s on 8 vCPUs (AMD EPYC).", "PBEsol single points on r²SCAN's structures, in the DFT code, 4 runs (132 atoms): 670 to 1,043 s each on 16 vCPUs (AMD EPYC, AMD EPYC 9755, Intel Xeon).", "RPBE search for the perfect crystal's volume, in the DFT code (1 atoms): 6 s on 8 vCPUs (AMD EPYC).", "RPBE single points on r²SCAN's structures, in the DFT code, 4 runs (132 atoms): 444 to 1,424 s each on 16 vCPUs (AMD EPYC 9755, Intel Xeon, Intel Xeon 6975P-C)."]}